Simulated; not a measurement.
{"series": "Ions by the loss of NH2 from BClₙ(NH2), in the gas", "what_changes": "the number of Cl ligands, n", "about": "These values are gathered from the members' own records, and the series may have further members that aren't given here. A pair of members is compared in the methods that have both. The methods disagree on it if two put it in opposite orders, each by more than any stated margin, and it's otherwise too close to tell if one is within that margin. Signs are counted likewise. A percentage is null where the mean size is within the margin. Agreement between methods doesn't show that they're right.", "quantities": [{"quantity": "the threshold at 0 K of dissociative attachment, with the electron on what is lost, in eV", "methods_and_checks": ["A threshold is the least energy that an electron has to bring for the parts at rest, with no barrier or resonance calculated, and a negative one means that the step gives out energy. Single points in PySCF, in a triple-zeta basis with diffuse functions (quadruple zeta for CCSD(T)), on ωB97X-D3(BJ) structures, with a shared spin–orbit shift and, unless the value is vertical, zero-point energy. A member may never have been made. Each ion has the lowest form that any start reached. Other isomers weren't searched for, and may lie lower. Thresholds of attachment aren't checked against measurements."], "members": [{"member": "e⁻ + B(NH2) → B + NH2⁻", "ωB97M-V": 5.03, "PBE0-D3(BJ)": 5.0, "r²SCAN-D4": 4.89, "B2GP-PLYP-D3(BJ)": 4.86, "CCSD(T)": 4.78}, {"member": "e⁻ + BCl(NH2) → BCl + NH2⁻", "ωB97M-V": 3.31, "PBE0-D3(BJ)": 3.78, "r²SCAN-D4": 3.79, "B2GP-PLYP-D3(BJ)": 3.5, "CCSD(T)": 3.17}, {"member": "e⁻ + BCl2(NH2) → BCl2 + NH2⁻", "ωB97M-V": 5.2, "PBE0-D3(BJ)": 5.11, "r²SCAN-D4": 4.92, "B2GP-PLYP-D3(BJ)": 5.08, "CCSD(T)": 5.03}], "agreement": {"margin": 0.05, "all methods": {"on_each_member's_sign": {"agree": 3, "disagree": 0}, "on_each_pair's_order": {"agree": 2, "disagree": 0, "too_close_to_tell": 1}}, "PBE0-D3(BJ) against ωB97M-V": {"on_each_member's_sign": {"agree": 3, "disagree": 0}, "on_each_pair's_order": {"agree": 3, "disagree": 0}, "mean_difference": 0.117, "mean_absolute_difference_as_percent_of_the_mean_size": 4.4, "mean_absolute_difference_in_changes_between_members_as_percent_of_their_mean_size": 29.6}, "r²SCAN-D4 against ωB97M-V": {"on_each_member's_sign": {"agree": 3, "disagree": 0}, "on_each_pair's_order": {"agree": 2, "disagree": 0, "too_close_to_tell": 1}, "mean_difference": 0.02, "mean_absolute_difference_as_percent_of_the_mean_size": 6.6, "mean_absolute_difference_in_changes_between_members_as_percent_of_their_mean_size": 40.2}, "B2GP-PLYP-D3(BJ) against ωB97M-V": {"on_each_member's_sign": {"agree": 3, "disagree": 0}, "on_each_pair's_order": {"agree": 3, "disagree": 0}, "mean_difference": -0.0333, "mean_absolute_difference_as_percent_of_the_mean_size": 3.5, "mean_absolute_difference_in_changes_between_members_as_percent_of_their_mean_size": 19.0}, "CCSD(T) against ωB97M-V": {"on_each_member's_sign": {"agree": 3, "disagree": 0}, "on_each_pair's_order": {"agree": 3, "disagree": 0}, "mean_difference": -0.187, "mean_absolute_difference_as_percent_of_the_mean_size": 4.1, "mean_absolute_difference_in_changes_between_members_as_percent_of_their_mean_size": 5.8}}}, {"quantity": "the threshold at 0 K of dissociative ionisation, in eV", "methods_and_checks": ["A threshold is the least energy that an electron has to bring for the parts at rest, with no barrier or resonance calculated, and a negative one means that the step gives out energy. Single points in PySCF, in a triple-zeta basis with diffuse functions (quadruple zeta for CCSD(T)), on ωB97X-D3(BJ) structures, with a shared spin–orbit shift and, unless the value is vertical, zero-point energy. A member may never have been made. Each ion has the lowest form that any start reached. Other isomers weren't searched for, and may lie lower. The check that follows covers only the members that are marked as within it. On 16 measured thresholds of dissociative ionisation (of halomethanes, three hydrides and three carbonyls), ωB97M-V is off by a mean of 0.25 eV (2.1%), which passes the limit of 3% that was set beforehand, as do its trends."], "members": [{"member": "e⁻ + B(NH2) → B⁺ + NH2 + 2 e⁻", "ωB97M-V": 13.95, "PBE0-D3(BJ)": 14.18, "r²SCAN-D4": 14.19, "B2GP-PLYP-D3(BJ)": 13.97, "CCSD(T)": 13.73}, {"member": "e⁻ + BCl(NH2) → BCl⁺ + NH2 + 2 e⁻", "ωB97M-V": 13.92, "PBE0-D3(BJ)": 14.02, "r²SCAN-D4": 13.87, "B2GP-PLYP-D3(BJ)": 13.88, "CCSD(T)": 13.89}, {"member": "e⁻ + BCl2(NH2) → BCl2⁺ + NH2 + 2 e⁻", "ωB97M-V": 13.07, "PBE0-D3(BJ)": 13.09, "r²SCAN-D4": 12.93, "B2GP-PLYP-D3(BJ)": 13.02, "CCSD(T)": 13.09}], "agreement": {"margin": 0.05, "all methods": {"on_each_member's_sign": {"agree": 3, "disagree": 0}, "on_each_pair's_order": {"agree": 2, "disagree": 1}}, "PBE0-D3(BJ) against ωB97M-V": {"on_each_member's_sign": {"agree": 3, "disagree": 0}, "on_each_pair's_order": {"agree": 2, "disagree": 0, "too_close_to_tell": 1}, "mean_difference": 0.117, "mean_absolute_difference_as_percent_of_the_mean_size": 0.9, "mean_absolute_difference_in_changes_between_members_as_percent_of_their_mean_size": 23.9}, "r²SCAN-D4 against ωB97M-V": {"on_each_member's_sign": {"agree": 3, "disagree": 0}, "on_each_pair's_order": {"agree": 2, "disagree": 0, "too_close_to_tell": 1}, "mean_difference": 0.0167, "mean_absolute_difference_as_percent_of_the_mean_size": 1.1, "mean_absolute_difference_in_changes_between_members_as_percent_of_their_mean_size": 43.2}, "B2GP-PLYP-D3(BJ) against ωB97M-V": {"on_each_member's_sign": {"agree": 3, "disagree": 0}, "on_each_pair's_order": {"agree": 2, "disagree": 0, "too_close_to_tell": 1}, "mean_difference": -0.0233, "mean_absolute_difference_as_percent_of_the_mean_size": 0.3, "mean_absolute_difference_in_changes_between_members_as_percent_of_their_mean_size": 8.0}, "CCSD(T) against ωB97M-V": {"on_each_member's_sign": {"agree": 3, "disagree": 0}, "on_each_pair's_order": {"agree": 2, "disagree": 0, "too_close_to_tell": 1}, "mean_difference": -0.0767, "mean_absolute_difference_as_percent_of_the_mean_size": 0.7, "mean_absolute_difference_in_changes_between_members_as_percent_of_their_mean_size": 27.3}}}, {"quantity": "the threshold at 0 K of dissociative attachment, with the electron on what remains, in eV", "methods_and_checks": ["A threshold is the least energy that an electron has to bring for the parts at rest, with no barrier or resonance calculated, and a negative one means that the step gives out energy. Single points in PySCF, in a triple-zeta basis with diffuse functions (quadruple zeta for CCSD(T)), on ωB97X-D3(BJ) structures, with a shared spin–orbit shift and, unless the value is vertical, zero-point energy. A member may never have been made. Each ion has the lowest form that any start reached. Other isomers weren't searched for, and may lie lower. Thresholds of attachment aren't checked against measurements."], "members": [{"member": "e⁻ + B(NH2) → B⁻ + NH2", "ωB97M-V": 5.38, "PBE0-D3(BJ)": 5.08, "r²SCAN-D4": 4.85, "B2GP-PLYP-D3(BJ)": 5.28, "CCSD(T)": 5.25}, {"member": "e⁻ + BCl(NH2) → BCl⁻ + NH2", "ωB97M-V": 4.11, "PBE0-D3(BJ)": 4.2, "r²SCAN-D4": 4.12, "B2GP-PLYP-D3(BJ)": 4.21, "CCSD(T)": 4.02}, {"member": "e⁻ + BCl2(NH2) → BCl2⁻ + NH2", "ωB97M-V": 4.44, "PBE0-D3(BJ)": 4.48, "r²SCAN-D4": 4.36, "B2GP-PLYP-D3(BJ)": 4.5, "CCSD(T)": 4.32}], "agreement": {"margin": 0.05, "all methods": {"on_each_member's_sign": {"agree": 3, "disagree": 0}, "on_each_pair's_order": {"agree": 3, "disagree": 0}}, "PBE0-D3(BJ) against ωB97M-V": {"on_each_member's_sign": {"agree": 3, "disagree": 0}, "on_each_pair's_order": {"agree": 3, "disagree": 0}, "mean_difference": -0.0567, "mean_absolute_difference_as_percent_of_the_mean_size": 3.1, "mean_absolute_difference_in_changes_between_members_as_percent_of_their_mean_size": 30.7}, "r²SCAN-D4 against ωB97M-V": {"on_each_member's_sign": {"agree": 3, "disagree": 0}, "on_each_pair's_order": {"agree": 3, "disagree": 0}, "mean_difference": -0.2, "mean_absolute_difference_as_percent_of_the_mean_size": 4.5, "mean_absolute_difference_in_changes_between_members_as_percent_of_their_mean_size": 42.5}, "B2GP-PLYP-D3(BJ) against ωB97M-V": {"on_each_member's_sign": {"agree": 3, "disagree": 0}, "on_each_pair's_order": {"agree": 3, "disagree": 0}, "mean_difference": 0.02, "mean_absolute_difference_as_percent_of_the_mean_size": 1.9, "mean_absolute_difference_in_changes_between_members_as_percent_of_their_mean_size": 15.7}, "CCSD(T) against ωB97M-V": {"on_each_member's_sign": {"agree": 3, "disagree": 0}, "on_each_pair's_order": {"agree": 3, "disagree": 0}, "mean_difference": -0.113, "mean_absolute_difference_as_percent_of_the_mean_size": 2.4, "mean_absolute_difference_in_changes_between_members_as_percent_of_their_mean_size": 3.1}}}]}